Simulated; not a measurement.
{"formula": "CrCoRuSi", "space_group": "F-43m", "property": "orbital make-up of the electronic states", "method": {"name": "r²SCAN, with Löwdin's projections of the states", "program": "our DFT code", "known_error": "In our tests on 61 crystals, our DFT code and VASP agreed within 0.05 eV on a centre and 1 point on a share nine times in ten, but another choice of orbitals often changes a share by 10 to 60% of itself, and typically moves a centre by 0.1 eV, or by 0.3 for an early metal's d and 0.7 for a metal's p."}, "notes": ["Our DFT code projects the states on free atoms' orbitals, made orthogonal by Löwdin's method, and our own script averages over energy, so counts and shares are approximate.", "A shell's centre is the mean energy of the middle 80% of its filled states, over all its element's atoms, and its marks are the means around their 10% and 90% points. Its count includes its share of the bonds, so a formally empty shell has one too.", "Energies are from the Fermi level, and states are counted down to −12 eV, or −17 for Cr 3d and Si 3p. A shell may have gaps between its marks, so its centre is a mean and needn't be a level. Weight in a distant band can pull a mark far out, and the centre too.", "Densities of states are of both spins, and are converged to about 5%, except beside narrow peaks and in dips. Those at the Fermi level are averaged over about 0.1 eV, so beside a steep edge they take in its tail.", "The rest of the states lies in shells that aren't named, such as most elements' outer s, or in no orbital, as between the atoms. Most metals' empty p shells aren't projected on, so their neighbours' counts and shares take in part of that weight.", "The remaining notes are on the crystal's structure and ground state.", "r²SCAN puts the magnetic metals Cr, Fe and Co too low in energy beside many of their compounds, so one that has been made can seem unstable, most of all where that element is among its competing phases.", "r²SCAN can give a metal moments that are too large, or that the real one lacks, and can choose the wrong order."], "values": {"filled_shells": {"Cr 3d": {"electrons_per_atom": 5.0, "centre_eV": -2.28, "lower_mark_eV": -5.3, "upper_mark_eV": -0.6}, "Co 3d": {"electrons_per_atom": 7.9, "centre_eV": -2.23, "lower_mark_eV": -4.4, "upper_mark_eV": -0.9}, "Ru 4d": {"electrons_per_atom": 7.5, "centre_eV": -3.35, "lower_mark_eV": -5.8, "upper_mark_eV": -1.2}, "Si 3p": {"electrons_per_atom": 2.9, "centre_eV": -4.77, "lower_mark_eV": -6.7, "upper_mark_eV": -1.7}}, "states_at_the_fermi_level_per_eV_per_atom": 0.49, "mean_states_per_eV_per_atom_in_ranges_from_the_fermi_level": {"−1.5 to 0 eV": 1.01, "−0.3 to 0 eV": 0.56, "0 to 0.3 eV": 0.48, "0 to 1.5 eV": 0.55}, "shares_at_the_fermi_level_percent": {"Cr 3d": 45, "Ru 4d": 32, "Co 3d": 11, "Si 3p": 9, "the rest": 3}, "states_at_the_fermi_level_per_eV_per_atom_of_its_element": {"Cr 3d": 0.89, "Co 3d": 0.22, "Ru 4d": 0.62, "Si 3p": 0.17}}, "structure": {"cell": {"a": 5.759}, "sites": [["Cr", "4a", 0, 0, 0], ["Co", "4c", 0.25, 0.25, 0.25], ["Ru", "4d", 0.75, 0.75, 0.75], ["Si", "4b", 0.5, 0.5, 0.5]], "relaxed_in": "r²SCAN", "starting_structure": "a calculated one from the Open Quantum Materials Database"}, "ground_state": {"method": "r²SCAN", "program": "our DFT code", "energy_above_hull_meV_per_atom": 84, "magnetic_order": "ferromagnetic"}, "notes_on_the_results": {"notes": ["Within 1.5 eV of the Fermi level the density of states, per eV and atom and averaged over about 0.1 eV, is highest (1.79) at the lower end of that range. Within 1.5 eV of the Fermi level it is lowest (0.29) at +1.15 eV."]}, "run_times": {"this_property": ["Our DFT code, r²SCAN single point with density of states (4 atoms, 11×11×11 k-mesh, 20×20×20 k-mesh for the density of states, spin-polarised): 63 s on 4 vCPUs (AMD EPYC)."]}}